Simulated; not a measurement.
{"formula": "CsTl2Cu2F7", "space_group": "I4/mmm", "property": "orbital make-up of the electronic states", "method": {"name": "r²SCAN+U (U = 3 eV on Cu), with Löwdin's projections of the states", "program": "our DFT code", "known_error": "In our tests on eleven compounds of Cr to Ni, VASP's U, which acts on other orbitals than our DFT code's, gave the d states 1 to 9 points more of the valence edge, in one made the lowest empty state another band's, and moved the d states' centre up by up to 0.4 eV and the anion's p down by up to 0.6 in the five where those were compared, while another choice of orbitals often changes a share by 10 to 60% of itself."}, "notes": ["Our DFT code projects the states on free atoms' orbitals, made orthogonal by Löwdin's method, and our own script averages over energy, so counts and shares are approximate.", "A shell's centre is the mean energy of the middle 80% of its filled states, over all its element's atoms, and its marks are the means around their 10% and 90% points. Its count includes its share of the bonds, so a formally empty shell has one too.", "What a shell has below the lowest energy that is counted, as in the 2s bands of N, O and F, is left out, so its count can be short.", "Energies are from the valence-band top, and states are counted down to −12 eV, or −17 for Cs 5p and Tl 6s. A shell may have gaps between its marks, so its centre is a mean and needn't be a level. Weight in a distant band can pull a mark far out, and the centre too.", "The U lowers the filled states of the shell that it acts on and raises the empty ones, so these figures depend on its size.", "The shares of the highest filled and the lowest empty state are means over any states that are degenerate with them. Those within 0.3 eV can differ, since a flatter band nearby can outweigh that state.", "The rest of the states lies in shells that aren't named, such as most elements' outer s, or in no orbital, as between the atoms. Most metals' empty p shells aren't projected on, so their neighbours' counts and shares take in part of that weight.", "The empty d shell of Cs isn't projected on, so the other atoms' shares take in part of that weight.", "These states are calculated without spin–orbit coupling, which would split Cs 5p and Tl 6p.", "The remaining notes are on the crystal's structure and ground state.", "In our tests on five chlorides and bromides, the gap in r²SCAN with a U was up to 1.5 eV too narrow. We have tested no fluoride, whose gap may be several eV too narrow.", "r²SCAN+U can choose the wrong magnetic order, or give one to a crystal that really has none.", "Where Cu is beyond divalent, the gap and the moments can be false: r²SCAN with a U gave both to LaCuO₃, whose films are paramagnetic metals (Wang et al., arXiv:2504.07369, 2025)."], "caution": "The crystal's structure or ground state is in some doubt; see the notes after the results.", "structure": {"cell": {"a": 4.252, "c": 21.452}, "sites": [["Cs", "2a", 0, 0, 0], ["Tl", "4e", 0, 0, 0.183], ["Cu", "4e", 0, 0, 0.4068], ["F", "2b", 0, 0, 0.5], ["F", "4e", 0, 0, 0.32], ["F", "8g", 0, 0.5, 0.0965]], "relaxed_in": "r²SCAN+U (U = 3 eV on Cu)", "starting_structure": "a calculated one from the Alexandria database"}, "values": {"filled_shells": {"Cs 5p": {"electrons_per_atom": 5.9, "centre_eV": -5.48, "lower_mark_eV": -6.3, "upper_mark_eV": -2.9}, "Tl 6s": {"electrons_per_atom": 1.8, "centre_eV": -2.21, "lower_mark_eV": -4.8, "upper_mark_eV": -0.5}, "Tl 6p": {"electrons_per_atom": 0.5, "centre_eV": -3.04, "lower_mark_eV": -5.0, "upper_mark_eV": -1.3}, "Cu 3d": {"electrons_per_atom": 9.1, "centre_eV": -3.43, "lower_mark_eV": -5.5, "upper_mark_eV": -1.4}, "F 2p": {"electrons_per_atom": 5.7, "centre_eV": -2.91, "lower_mark_eV": -5.1, "upper_mark_eV": -1.4}}, "shares_within_0.3_eV_of_the_valence_band_top_percent": {"F 2p": 51, "Cu 3d": 48, "the rest": 1}, "shares_within_0.3_eV_of_the_conduction_band_bottom_percent": {"Cu 3d": 78, "F 2p": 17, "Tl 6p": 1, "the rest": 4}, "shares_of_the_highest_filled_state_percent": {"F 2p": 52, "Cu 3d": 47, "the rest": 1}, "shares_of_the_lowest_empty_state_percent": {"Cu 3d": 79, "F 2p": 12, "Tl 6p": 1, "the rest": 7}}, "ground_state": {"method": "r²SCAN+U", "program": "our DFT code", "energy_above_hull_meV_per_atom": 36, "magnetic_order": "antiferromagnetic"}, "notes_on_the_results": {"notes": ["The highest energy at which Cs 5p holds most of the states is −5.72 eV, with no empty range between that and the next filled states.", "The remaining notes are on the crystal's structure and ground state.", "The electrons with a U may settle in several states, and this is the lowest that a search found in this cell."]}, "run_times": {"this_property": ["Our DFT code, r²SCAN+U single point with density of states (24 atoms, 100 k-points, 900-point k-mesh for the density of states, spin-polarised): 3.0 min on 16 vCPUs (Intel Xeon)."]}}